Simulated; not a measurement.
{"formula": "LiFe(SO4)2", "space_group": "P2_1", "property": "effective masses", "method": {"name": "r²SCAN+U without spin–orbit coupling or phonons, as the bare bands' conductivity masses, averaged over each edge's carriers at 300 K", "program": "The DFT code and BoltzTraP2 26.3.1"}, "notes": ["A carrier's mass is the harmonic mean over directions.", "The distance to the next band is the least at one k-point, among the states within 0.1 eV of the edge.", "The moments are held in their order, which a real crystal may have lost at 300 K. Another order, even of nearly the same energy, can halve or double a heavy mass.", "Values are capped at 50 mₑ. A heavier mass is only rough, and the interpolation's noise can make it far too light.", "These masses can depend strongly on the U, and with the same U two codes differed by a quarter in one of our tests. Real carriers in such a crystal may hop as small polarons, which are left out.", "Coordinates of k are in the reciprocal axes of the conventional cell.", "The remaining notes are on the crystal's structure and ground state.", "In our tests on oxides, the gap in r²SCAN with a U missed measured ones by 0.5 eV on average, and was about as often too wide as too narrow.", "r²SCAN+U can choose the wrong magnetic order, or give one to a crystal that really has none."], "caution": "Some of these results are doubtful; see the notes after them.", "values": {"electron_mass_mₑ": "over 50", "electron_masses_by_direction_mₑ": {"along a": 21, "normal to the ab plane": "over 50", "along b": "over 50"}, "electron_density_of_states_mass_mₑ": 25, "effective_density_of_conduction_states_at_300_K_per_cm3": 3.1e+21, "conduction_bottom_at": "zone-boundary point k = (0, 0.5, 0)", "distance_to_the_next_conduction_band_of_its_spin_eV": 0.04, "hole_mass_mₑ": 4.0, "hole_masses_by_direction_mₑ": {"along b": 3.1, "at 2° from a": 3.2, "at 2° from the normal to the ab plane": 9.1}, "hole_density_of_states_mass_mₑ": 4.7, "effective_density_of_valence_states_at_300_K_per_cm3": 2.6e+20, "valence_top_at": "zone-boundary point k = (0, 0, 0.5)", "distance_to_the_next_valence_band_of_its_spin_eV": 0.01}, "structure": {"cell": {"a": 4.812, "b": 8.405, "c": 6.758, "beta": 95.57}, "sites": [["Li", "2a", 0.1958, 0, 0.2808], ["Fe", "2a", 0.252, 0.0276, 0.7542], ["S", "2a", 0.2099, 0.7068, 0.0111], ["S", "2a", 0.2942, 0.348, 0.4886], ["O", "2a", -0.0028, 0.4028, 0.4574], ["O", "2a", 0.0661, 0.6687, 0.1911], ["O", "2a", 0.0824, 0.6335, 0.8334], ["O", "2a", 0.1971, 0.8843, 0.9896], ["O", "2a", 0.295, 0.1709, 0.5116], ["O", "2a", 0.4352, 0.4204, 0.6632], ["O", "2a", 0.4296, 0.3857, 0.3053], ["O", "2a", 0.4933, 0.1592, 0.9471]], "relaxed_in": "r²SCAN+U (U = 2.5 eV on Fe)", "starting_structure": "a calculated one from the Alexandria database"}, "ground_state": {"method": "r²SCAN+U", "program": "dft", "energy_above_hull_meV_per_atom": 10, "magnetic_order": "antiferromagnetic"}, "notes_on_the_results": {"notes": ["The conduction band comes within 0.02 eV of its bottom at the zone-boundary point k = (0, 0, 0.5) too.", "Electrons, whose edge lies at the zone-boundary point k = (0, 0.5, 0): 20.7 mₑ along a, 180 normal to the ab plane and 1100 along b, with a harmonic mean of 55. Their band comes within 0.02 eV of that edge at the zone-boundary point k = (0, 0, 0.5), where the gap counts as direct. Their density-of-states mass, with all bands and valleys, is 24.7 mₑ. At the edge's own wavevector, the next band of its spin lies 0.06 eV higher. Among the states within 0.1 eV of the edge, that vertical distance falls to about 0.04 eV."], "on_the_method": {"known_error": "We have no test on magnets or on bands as narrow as its electrons' and holes', whose masses depend strongly on the functional and the U, and whose real carriers often hop as small polarons."}}, "run_times": {"this_property": ["r²SCAN+U single point with band energies, 5 runs (24 atoms, 144 k-points, spin-polarised): from 73 s (bands at 320 k-points) to 3.5 min (bands at 310 k-points) on 16 vCPUs, summing to 9.6 min.", "BoltzTraP2, band interpolation and Boltzmann transport (24 atoms, 18 bands, 621 irreducible k-points): 16 s on 4 vCPUs (Intel Xeon).", "Together these used 2.6 vCPU-hours."]}}